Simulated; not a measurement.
{"formula": "C16H12ClFO2S", "space_group": "P-1", "property": "Bader charges", "method": {"name": "r²SCAN+rVV10, with Bader's analysis of the density", "program": "our DFT code", "known_error": "In our tests on over 100 crystals, our DFT code's and VASP's mean charges of an element differed by 0.01 e in the median, and by about 0.3 e at most, in perchlorates, where our DFT code's match a calculation with all the electrons."}, "notes": ["Sites are numbered by element in the order of the structure's list, and are given only where an element's atoms differ by 0.05 e or more.", "A Bader charge is not an oxidation state: in a salt it's usually smaller, and in an alloy it also counts how the atoms share the space.", "Our own script averages the atoms' charges, and gives any maximum of the density on a bond between two like atoms of a non-metal or metalloid to those atoms.", "The remaining notes are on the crystal's structure and ground state.", "In a crystal of molecules, the gap in r²SCAN+rVV10 was typically 35 to 45% narrower than by G₀W₀ in our tests."], "structure": {"cell": {"a": 7.305, "b": 9.693, "c": 10.655, "alpha": 107.59, "beta": 88.97, "gamma": 110.58}, "sites": [["C", "2i", -0.0012, 0.2808, 0.069], ["C", "2i", 0.0275, 0.8023, 0.3577], ["C", "2i", 0.0262, 0.2514, 0.2804], ["C", "2i", 0.0493, 0.8134, 0.8513], ["C", "2i", 0.1236, 0.4348, 0.1143], ["C", "2i", 0.1525, 0.4069, 0.3306], ["C", "2i", 0.2023, 0.4973, 0.2452], ["C", "2i", 0.2328, 0.4757, 0.4677], ["C", "2i", 0.2483, 0.4179, 0.5686], ["C", "2i", 0.3431, 0.5487, 0.6839], ["C", "2i", 0.3812, 0.6786, 0.6419], ["C", "2i", 0.4006, 0.5696, 0.8148], ["C", "2i", 0.4641, 0.15, 0.1504], ["C", "2i", 0.4773, 0.8311, 0.7199], ["C", "2i", 0.4939, 0.0371, 0.3322], ["C", "2i", 0.4957, 0.7216, 0.8944], ["H", "2i", 0.0163, 0.82, 0.6553], ["H", "2i", 0.0053, 0.2884, 0.7378], ["H", "2i", 0.072, 0.9165, 0.3448], ["H", "2i", 0.1413, 0.7964, 0.4188], ["H", "2i", 0.147, 0.9336, 0.8905], ["H", "2i", 0.1621, 0.5032, 0.0473], ["H", "2i", 0.3075, 0.6153, 0.2812], ["H", "2i", 0.378, 0.4728, 0.8514], ["H", "2i", 0.3694, 0.9837, 0.661], ["H", "2i", 0.3879, 0.9295, 0.2669], ["H", "2i", 0.3874, 0.0341, 0.0836], ["H", "2i", 0.4462, 0.0612, 0.4317], ["O", "2i", 0.311, 0.6347, 0.5124], ["O", "2i", 0.3418, 0.2176, 0.6487], ["S", "2i", 0.1918, 0.2221, 0.558], ["Cl", "2i", 0.4302, 0.2449, 0.941], ["F", "2i", 0.0791, 0.7803, 0.0583]], "relaxed_in": "r²SCAN+rVV10", "starting_structure": "a measured one from the Crystallography Open Database"}, "values": {"mean_charges_e": {"C": 0.07, "H": 0.07, "O": -1.24, "S": 1.38, "Cl": -0.25, "F": -0.7}, "charges_of_unlike_sites_e": {"C1": 0.47, "C2": -0.2, "C3": -0.01, "C4": 0.02, "C5": 0.01, "C6": 0.03, "C7": -0.01, "C8": 0.47, "C9": -0.18, "C10": 0.01, "C11": 0.43, "C12": 0.04, "C13": 0.01, "C14": 0.05, "C15": -0.01, "C16": 0.04, "H1": 0.05, "H2": 0.09, "H3": 0.07, "H4": 0.08, "H5": 0.09, "H6": 0.08, "H7": 0.11, "H8": 0.1, "H9": 0.06, "H10": 0.04, "H11": 0.07, "H12": 0.05, "O1": -1.15, "O2": -1.33}, "mean_basin_volumes_Å3": {"C": 10.0, "H": 6.4, "O": 15.8, "S": 15.5, "Cl": 29.5, "F": 16.7}}, "ground_state": {"method": "r²SCAN+rVV10", "program": "our DFT code", "energy_above_hull_meV_per_atom": 245, "magnetic_order": "none"}, "run_times": {"this_property": ["Our DFT code, r²SCAN+rVV10 single point with Bader charges (66 atoms, 60 k-points): 44 s on 16 vCPUs (Intel Xeon)."]}}